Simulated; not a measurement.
{"formula": "Mg2InPN4", "space_group": "Pmn2_1", "property": "point defect", "of": {"defect": "N vacancy", "site": ["N", "4b", 0.2078, 0.8188, 0.1046]}, "method": {"name": "DD-RSH-CAM supercell at one k-point, with the atoms held where r²SCAN left them after a search in PBEsol, and corrected for its size", "program": "VASP 6.6.1, with our DFT code for the band gap and the permittivities, and pydefect 0.10.1 for the correction", "known_error": "Seven anion vacancies' levels were 0.2 eV from measured ones on average."}, "notes": ["The remaining notes are on the crystal's structure and ground state.", "The gap in r²SCAN is typically 20 to 30% too narrow, by our tests."], "caution": "Some of these results are doubtful; see the notes after them.", "structure": {"cell": {"a": 6.433, "b": 5.662, "c": 5.23}, "sites": [["Mg", "4b", 0.2472, 0.169, 0], ["In", "2a", 0, 0.3522, 0.4981], ["P", "2a", 0, 0.676, 0.9925], ["N", "2a", 0, 0.3938, 0.0828], ["N", "2a", 0, 0.6898, 0.6775], ["N", "4b", 0.2078, 0.8188, 0.1046]], "relaxed_in": "r²SCAN", "starting_structure": "a calculated one from the Alexandria database"}, "values": {"host_band_gap_eV": 3.91, "stable_charges": [3, 2, 1, 0, -1], "transition_levels": [{"charges": "+3/+2", "above_valence_band_eV": 1.07, "below_conduction_band_eV": 2.83}, {"charges": "+2/+1", "above_valence_band_eV": 1.13, "below_conduction_band_eV": 2.78}, {"charges": "+1/0", "above_valence_band_eV": 2.95, "below_conduction_band_eV": 0.96}, {"charges": "0/-1", "above_valence_band_eV": 3.56, "below_conduction_band_eV": 0.35}]}, "ground_state": {"method": "r²SCAN", "program": "our DFT code", "energy_above_hull_meV_per_atom": 8, "magnetic_order": "none"}, "notes_on_the_results": {"notes": ["Charges from +3 to −1 were calculated, in a supercell of 64 atoms whose images lie 10.0 Å apart. There, at one mean-value k-point, away from Γ, VASP relaxed eleven defect structures with PBEsol, and then, with r²SCAN, the best at each charge that the defect held. A relaxation stops, often at its first step in the second functional, once it is predicted to gain under 4 meV more in the first or 8 meV in the second, and that gain is counted. One that runs out of steps may have up to 50 meV left. The size correction (after Kumagai and Oba) uses a static permittivity of 7.8 to 9.9 by axis. Of three sites it is on the one that is lowest at a charge of +3, by 0.09 and 0.23 eV in PBEsol. Its other charges were started only there, and on another site its levels may differ.", "VASP then ran DD-RSH-CAM on five of the defect's structures and on the perfect cell, with the atoms held. Those are the states that were stable in r²SCAN or might become so, and the hybrid hasn't tested any other charge. The valence-band top is the perfect cell's highest level, moved by r²SCAN's step from its k-point to the true top, and the gap of 3.9 eV is DD-RSH-CAM's by our DFT code. DD-RSH-CAM's share of exact exchange falls from 100% at short range to 21% at long range, which is the inverse of the crystal's electronic permittivity, and is half way between at 0.3 Å.", "As the Fermi level rises through the gap, the defect's charge goes from +3 to +2, then +1, then 0, then −1. (+3/+2) lies 1.07 eV above the valence-band top and 2.83 eV below the conduction-band bottom. (+2/+1) lies 1.13 eV above the valence-band top and 2.78 eV below the conduction-band bottom. (+1/0) lies 2.95 eV above the valence-band top and 0.96 eV below the conduction-band bottom. (0/−1) lies 3.56 eV above the valence-band top and 0.35 eV below the conduction-band bottom.", "Counting from the valence-band top, the study from r²SCAN's energies, in HSE06's gap of 3.2 eV, has (+3/+2) at 0.43 eV; (+2/+1) at 0.54 eV; (+1/0) at 2.39 eV; (0/−1) at 3.01 eV. That puts (+3/+2) 2.79 eV, (+2/+1) 2.68 eV, (+1/0) 0.83 eV and (0/−1) 0.21 eV below HSE06's conduction-band bottom.", "At a charge of +3, its nearest P (at first 1.67 Å away) moves about 0.45 Å outwards. At a charge of +2, with one unpaired electron, its nearest P (at first 1.67 Å away) moves about 0.35 Å outwards. At a charge of +1, its nearest P (at first 1.67 Å away) moves about 0.1 Å outwards. At a charge of 0, with one unpaired electron and 60% of the atoms' spin on one P, one In and one N, its nearest P (at first 1.67 Å away) moves about 0.05 Å outwards. At a charge of −1, its nearest P (at first 1.67 Å away) moves about 0.05 Å outwards.", "The charge +2 is stable by only 0.03 eV, which is within this method's error, so it may not be stable at all."]}, "run_times": {"this_property": ["Our DFT code, r²SCAN DFPT permittivity and Born charges with their ground state (16 atoms, 96 k-points, further k-points of its own for the field's response): 29 s on 16 vCPUs (AMD EPYC).", "Our DFT code, RPA@r²SCAN dielectric matrix at one q-point with its ground state (16 atoms, 2 k-points, 795 empty bands, 150 eV screening cutoff): 15 s on 16 vCPUs (AMD EPYC).", "Our DFT code, DD-RSH-CAM single point (16 atoms, 54 k-points): 44 s on 16 vCPUs (AMD EPYC).", "Our DFT code, DD-RSH-CAM's screened stand-in single point with band energies (16 atoms, 54 k-points, bands at 2 k-points): 72 s on 16 vCPUs (AMD EPYC).", "Our DFT code, r²SCAN single point (16 atoms, 48 k-points): 7 s on 4 vCPUs (Intel Xeon 6975P-C).", "Our DFT code, HSE06 single point with band energies (16 atoms, 54 k-points, bands at 2 k-points): 54 s on 16 vCPUs (AMD EPYC).", "Our DFT code, r²SCAN single point with band energies (16 atoms, 108 k-points, bands at 4 k-points): 18 s on 4 vCPUs (AMD EPYC).", "Our DFT code, r²SCAN DFPT Γ-point phonons, permittivity and Born charges with their ground state (16 atoms, 96 k-points, further k-points of its own for the field's response): 52 s on 16 vCPUs (AMD EPYC).", "pydefect, finite-size charge corrections, 16 runs: 2 to 3 s each on 4 vCPUs (AMD EPYC), summing to 36 s.", "Its runs, timed or not, include those on the perfect crystal, and the semilocal search for the defect's structures."]}}